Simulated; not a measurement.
{"capacitor": "A film of tetragonal (P4mm) PbTiO₃ (001), 17 cation planes thick, ending in TiO₂, at −3% strain, between Pt(001) electrodes", "model": "It's a periodic stack at 0 K, which starts as one domain with abrupt, coherent interfaces, though the search may move their outermost anions. One slab of the electrode joins the film's top to the next image's bottom, which shorts the capacitor. The cell's area is 14.2 Å², each plane has 1 of the film's cations, and the electrodes are strained onto it. The strain is biaxial, and counted from the stress-free polar bulk. Below, the bulk is a crystal that is held at the film's lattice in the plane, and relaxed across it. All but three planes at each face of the film move sideways as one, so in its middle the octahedra can't tilt, nor the film polarise in its plane. Each electrode is centred on the fourfold axis of a simple perovskite's cell, and the stack is held to whatever symmetry it has.", "method": "Plane-wave PAW DFT in VASP 6.6.1 at 520 eV, with 6 irreducible k-points, Gaussian smearing of 0.15 eV and no spin. For each face the learned potential PET-MAD proposed structures, from the registries that keep a simple perovskite's fourfold axis, at one orientation of the electrode. The whole stack's atoms and its third cell vector were then relaxed in r²SCAN+rVV10, with PET-MAD proposing the steps. Every other method is a single point on that structure. A barrier is the distance from the Fermi level to the film's band edge, extrapolated to its outermost cations along the straight line of the electrostatic potential at its middle's atoms, whose slope is the field. In a polar (001) fluorite that line is fitted with a tail from each face, which falls to 31% a plane, so its field is the one that the middle would have without the faces' distortions. r²SCAN+rVV10's edges are those of a crystal that repeats the film's middle, on a Γ-centred mesh and without spin–orbit coupling. Each other method's edges are those, moved by its difference from r²SCAN+rVV10 in the bulk. r²SCAN+rVV10, PBEsol, LDA and RPBE, whose gaps are too small, are each self-consistent in the whole stack, as is TASK, whose gap is wider. The values with HSE06's edges keep r²SCAN+rVV10's potential and Fermi level in the stack. HSE06's shift of the bulk's edges is calculated with the PAW file Pb_d, and everything else with Pb_d_GW. The polarisation is the Berry phase of the crystal that repeats the middle, and the displacement field adds the electrons' response to the film's field, by PBEsol's optical permittivity. A layer's offset is null where it lacks a fifth or more of the bulk's anions. A contact is a pair within 1.2 times the sum of its covalent radii, and isn't a bond where anions lie between two metals.", "known_errors": "These ideal interfaces miss our marks against measured ones, which are rough, oxidised and full of defects. Our 52 barriers with HSE06's edges are a mean of 0.6 eV (28%) off, counting three that we couldn't calculate as wholly wrong, and their changes between electrodes 0.47 eV (94%), with 71% of signs right. In GaN the Fermi level always came out too near the valence band, by up to 1.2 eV. In our own tests, HSE06 in the whole stack differed from its edges alone by a mean of 0.15 eV, and by up to 0.7 (25%). An electrode twice as thick moved two stacks' barriers by up to 0.07 eV (3%), and Quantum ESPRESSO matched VASP's PBEsol barriers to a mean of 0.01 eV (under 1%). The barriers' changes on switching also miss our mark. Eight are a mean of 0.7 eV (130%) from measured ones, which is worse than guessing no change. SrRuO₃'s screening length on BaTiO₃ is 2.1 and 3.4 times two measured ones. An electrode twice as thick moved two stacks' changes by 0.05 eV (14 and 10%). Faces of nearly the same energy can have very different barriers, and the search can miss a lower one. Between HfO₂, Hf₀.₅Zr₀.₅O₂ and ZrO₂ on one electrode, beyond the usual shift between those films, 30% of the barriers differed by over 0.25 eV (14% of their mean), and the worst by 2.5 eV, which can reverse the change on switching. So such a difference may come from the face that was found, and not from the film or electrode.", "numerical_checks": "The relaxation took 14 DFT points, and left a largest force of 0.021 eV/Å. A single point with spin ended with no moment over 0.05 µB. A finer k-mesh moves PBEsol's barriers by up to 0.055 eV (3.2% of its gap), and the voltage across the film from 0.237 to 0.178 V (by 25%).", "the_film's_bulk": {"lattice": "held at the film's in the plane", "atoms_in_its_cell": 5, "that_cell's_r²SCAN+rVV10_edges_A": [3.762, 3.762, 4.567], "angles_deg": [90.0, 90.0, 90.0], "gaps_eV": {"r²SCAN+rVV10": 2.1, "PBEsol": 1.75, "LDA": 1.69, "RPBE": 1.84, "TASK": 2.62, "HSE06": 3.02}, "the_polar_phase's_r²SCAN+rVV10_polarisation_across_the_film_uC_per_cm2": 117.7, "its_PBEsol_optical_permittivity": 6.36}, "the_electrodes": {"crystal": "fcc Pt", "face": "Pt(001)", "r²SCAN+rVV10_bulk_a_b_c_A": [3.935, 3.935, 3.935], "principal_strains_to_fit_the_film_percent": [-4.4, -4.4], "atomic_planes": 5, "atoms_in_its_first_plane": {"Pt": 2}}, "on_switching": {"about": "The downward state is the upward one inverted. Each electrode keeps one registry in both polarities, but its bonding can change. The effective screening length is ε₀ times the barrier's change over the displacement field's, and is negative where that bonding outweighs the imperfect screening.", "either_electrode": {"electron_barrier_with_the_polarisation_pointing_away_less_towards_it_eV": {"r²SCAN+rVV10": -0.2, "PBEsol": -0.24, "LDA": -0.24, "RPBE": -0.21, "TASK": -0.12, "the_methods_agree_in_sign": "yes", "PBEsol_on_a_finer_k-mesh": -0.18}, "r²SCAN+rVV10_effective_screening_length_A": -0.007}}, "polarised_upwards": {"outcome": "It stays polar, with 102% of the bulk's polarisation across its middle.", "between_the_outermost_cation_planes_A": 36.8, "barriers_at_the_bottom_and_top_eV": {"HSE06's edges on r²SCAN+rVV10's line-up": {"for_electrons": [1.97, 2.17], "for_holes": [1.05, 0.86]}, "r²SCAN+rVV10": {"for_electrons": [1.41, 1.61], "for_holes": [0.7, 0.5]}, "PBEsol": {"for_electrons": [1.13, 1.36], "for_holes": [0.63, 0.4]}, "LDA": {"for_electrons": [1.07, 1.31], "for_holes": [0.63, 0.39]}, "RPBE": {"for_electrons": [1.19, 1.4], "for_holes": [0.66, 0.45]}, "TASK": {"for_electrons": [1.69, 1.81], "for_holes": [0.94, 0.82]}, "PBEsol_on_a_finer_k-mesh": {"for_electrons": [1.13, 1.31], "for_holes": [0.63, 0.45]}}, "upward_field_in_the_film_MV_per_cm": {"r²SCAN+rVV10": 0.5, "PBEsol": 0.6, "LDA": 0.7, "RPBE": 0.6, "TASK": 0.3}, "r²SCAN+rVV10_in_the_middle": {"upward_polarisation_of_its_structure_at_no_field_uC_per_cm2": 119.5, "upward_displacement_field_uC_per_cm2": 119.8, "strain_across_the_film_percent": 0.5}, "r²SCAN+rVV10_cation_planes_from_the_bottom": {"height_A": [0.0, 2.48, 4.58, 7.06, 9.17, 11.65, 13.76, 16.24, 18.35, 20.83, 22.93, 25.41, 27.52, 30.0, 32.1, 34.6, 36.8], "cations'_offset_above_their_layer's_anions_A": [0.45, 0.72, 0.5, 0.73, 0.51, 0.73, 0.5, 0.74, 0.51, 0.73, 0.5, 0.73, 0.51, 0.73, 0.5, 0.75, 0.61], "that_offset_in_the_bulk_A": [0.5, 0.71, 0.5, 0.71, 0.5, 0.71, 0.5, 0.71, 0.5, 0.71, 0.5, 0.71, 0.5, 0.71, 0.5, 0.71, 0.5], "states_at_the_Fermi_level_per_eV_and_cation": [0.031, 0.0021, 0.00033, 3.3e-05, 7.4e-06, 1.4e-06, 2.8e-07, 9.4e-08, 5.1e-08, 2.5e-07, 1.2e-06, 7e-06, 8.5e-05, 0.00039, 0.0067, 0.022, 0.23], "cations'_mean_Bader_charge_e": [2.23, 1.43, 2.26, 1.42, 2.26, 1.42, 2.26, 1.42, 2.26, 1.42, 2.26, 1.42, 2.26, 1.42, 2.26, 1.44, 2.12]}, "r²SCAN+rVV10_interfaces": {"bottom": {"outermost_cations_to_the_electrode's_first_plane_A": 2.5, "that_plane's_buckling_A": 0.0, "outermost_non-metals'_heights_beyond_those_cations_A": {"O": [0.45, 0.45]}, "contacts_from_the_film_to_the_electrode": [{"pair": "O–Pt", "per_nm2": 14.1, "shortest_and_mean_A": [2.04, 2.04]}, {"pair": "Ti–Pt", "per_nm2": 28.3, "shortest_and_mean_A": [3.13, 3.13]}], "Bader_charge_of_the_electrode's_nearer_half_e_per_nm2": 2.43, "outermost_non-metals'_mean_Bader_charges_e": {"O": -1.07}, "search": "Of 4 structures relaxed on PET-MAD, no other was distinct and low enough to try in DFT."}, "top": {"outermost_cations_to_the_electrode's_first_plane_A": 2.19, "that_plane's_buckling_A": 0.0, "outermost_non-metals'_heights_beyond_those_cations_A": {"O": [-0.61, -0.61]}, "contacts_from_the_film_to_the_electrode": [{"pair": "Ti–Pt", "per_nm2": 28.3, "shortest_and_mean_A": [2.89, 2.89]}], "Bader_charge_of_the_electrode's_nearer_half_e_per_nm2": -3.11, "outermost_non-metals'_mean_Bader_charges_e": {"O": -1.2}, "search": "Of 4 structures relaxed on PET-MAD, no other was distinct and low enough to try in DFT."}}, "r²SCAN+rVV10_structure": {"formula": "Ti9O26Pb8Pt10", "cell_A": [[3.762, 0.0, 0.0], [0.0, 3.762, 0.0], [0.0, 0.0, 49.881]], "atoms_x_y_z_A": "Pt 1.88 1.88 -4.61; Pt 0.00 0.00 -4.61; Pt 1.88 0.00 -2.50; Pt 0.00 1.88 -2.50; O 1.88 0.00 -0.45; O 0.00 1.88 -0.45; Ti 1.88 1.88 0.00; O 1.88 1.88 1.75; Pb 0.00 0.00 2.48; O 1.88 0.00 4.08; O 0.00 1.88 4.08; Ti 1.88 1.88 4.58; O 1.88 1.88 6.33; Pb 0.00 0.00 7.06; O 1.88 0.00 8.67; O 0.00 1.88 8.67; Ti 1.88 1.88 9.17; O 1.88 1.88 10.92; Pb 0.00 0.00 11.65; O 1.88 0.00 13.25; O 0.00 1.88 13.25; Ti 1.88 1.88 13.76; O 1.88 1.88 15.50; Pb 0.00 0.00 16.24; O 1.88 0.00 17.84; O 0.00 1.88 17.84; Ti 1.88 1.88 18.35; O 1.88 1.88 20.10; Pb 0.00 0.00 20.83; O 1.88 0.00 22.43; O 0.00 1.88 22.43; Ti 1.88 1.88 22.93; O 1.88 1.88 24.68; Pb 0.00 0.00 25.41; O 1.88 0.00 27.02; O 0.00 1.88 27.02; Ti 1.88 1.88 27.52; O 1.88 1.88 29.27; Pb 0.00 0.00 30.00; O 1.88 0.00 31.60; O 0.00 1.88 31.60; Ti 1.88 1.88 32.10; O 1.88 1.88 33.85; Pb 0.00 0.00 34.60; O 1.88 0.00 36.19; O 0.00 1.88 36.19; Ti 1.88 1.88 36.80; Pt 1.88 0.00 38.99; Pt 0.00 1.88 38.99; Pt 0.00 0.00 41.07; Pt 1.88 1.88 41.08; Pt 1.88 0.00 43.17; Pt 0.00 1.88 43.17"}}, "run_times": ["r²SCAN+rVV10 relaxation of the film's bulk crystal in VASP, 2 runs (5 atoms): 538 to 588 s each on 32 vCPUs (AMD EPYC).", "r²SCAN+rVV10, PBEsol, LDA, RPBE, TASK band edges of the film's bulk crystal in VASP (5 atoms): 45 s on 32 vCPUs (AMD EPYC).", "r²SCAN+rVV10, HSE06 band edges of the film's bulk crystal in VASP (5 atoms): 416 s on 32 vCPUs (Intel Xeon).", "r²SCAN+rVV10 Berry phases and PBEsol optical permittivity of the film's bulk crystal in VASP (5 atoms): 744 s on 32 vCPUs (AMD EPYC).", "r²SCAN+rVV10 relaxation of an electrode's bulk crystal in VASP (4 atoms): 309 s on 16 vCPUs (AMD EPYC).", "search for an interface's structure with the learned potential PET-MAD, 2 runs (28 atoms): 31 to 34 s each on 8 vCPUs (AMD EPYC).", "first relaxation of a capacitor with the learned potential PET-MAD (53 atoms): 16 s on 8 vCPUs (AMD EPYC).", "r²SCAN+rVV10 relaxation of a capacitor in VASP, with steps from PET-MAD (53 atoms): 2,338 s on 32 vCPUs (AMD EPYC).", "r²SCAN+rVV10 single point of a capacitor in VASP, with Bader charges by critic2 (53 atoms): 247 s on 32 vCPUs (AMD EPYC).", "PBEsol, LDA, RPBE single points of a capacitor in VASP (53 atoms): 309 s on 32 vCPUs (Intel Xeon).", "PBEsol single point of a capacitor in VASP (53 atoms): 456 s on 32 vCPUs (AMD EPYC).", "r²SCAN+rVV10 single point of a capacitor with spin in VASP (53 atoms): 1,163 s on 32 vCPUs (AMD EPYC).", "TASK single point of a capacitor in VASP (53 atoms): 383 s on 32 vCPUs (Intel Xeon).", "r²SCAN+rVV10 band edges and Berry phase of a crystal that repeats the film's middle in VASP (5 atoms): 141 s on 32 vCPUs (AMD EPYC)."]}